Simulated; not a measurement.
{"formula": "Cu3Ir4O12", "space_group": "Im-3", "property": "orbital make-up of the electronic states", "method": {"name": "r²SCAN+U (U = 3 eV on Cu), with Löwdin's projections of the states", "program": "our DFT code", "known_error": "In our tests on eleven compounds of Cr to Ni, VASP's U, which acts on other orbitals than our DFT code's, gave the d states 1 to 9 points more of the valence edge, in one made the lowest empty state another band's, and moved the d states' centre up by up to 0.4 eV and the anion's p down by up to 0.6 in the five where those were compared, while another choice of orbitals often changes a share by 10 to 60% of itself."}, "notes": ["Our DFT code projects the states on free atoms' orbitals, made orthogonal by Löwdin's method, and our own script averages over energy, so counts and shares are approximate.", "A shell's centre is the mean energy of the middle 80% of its filled states, over all its element's atoms, and its marks are the means around their 10% and 90% points. Its count includes its share of the bonds, so a formally empty shell has one too.", "What a shell has below the lowest energy that is counted, as in the 2s bands of N, O and F, is left out, so its count can be short.", "Energies are from the Fermi level, and states are counted down to −12 eV. A shell may have gaps between its marks, so its centre is a mean and needn't be a level. Weight in a distant band can pull a mark far out, and the centre too.", "The U lowers the filled states of the shell that it acts on and raises the empty ones, so these figures depend on its size.", "Densities of states are of both spins, and are converged to about 5%, except beside narrow peaks and in dips. Those at the Fermi level are averaged over about 0.1 eV, so beside a steep edge they take in its tail.", "The rest of the states lies in shells that aren't named, such as most elements' outer s, or in no orbital, as between the atoms. Most metals' empty p shells aren't projected on, so their neighbours' counts and shares take in part of that weight.", "These states are calculated without spin–orbit coupling, which would split Ir 5d.", "The remaining notes are on the crystal's structure and ground state.", "The magnetic orders were compared without spin–orbit coupling, which is strong on Ir, and can change which is lowest.", "r²SCAN+U can choose the wrong magnetic order, or give one to a crystal that really has none."], "caution": "The crystal's structure or ground state is in some doubt; see the notes after the results.", "values": {"filled_shells": {"Cu 3d": {"electrons_per_atom": 9.3, "centre_eV": -3.83, "lower_mark_eV": -6.3, "upper_mark_eV": -2.1}, "Ir 5d": {"electrons_per_atom": 6.6, "centre_eV": -3.92, "lower_mark_eV": -7.9, "upper_mark_eV": -0.4}, "O 2p": {"electrons_per_atom": 4.9, "centre_eV": -4.66, "lower_mark_eV": -7.8, "upper_mark_eV": -1.2}}, "states_at_the_fermi_level_per_eV_per_atom": 0.42, "mean_states_per_eV_per_atom_in_ranges_from_the_fermi_level": {"−1.5 to 0 eV": 0.58, "−0.3 to 0 eV": 0.73, "0 to 0.3 eV": 0.25, "0 to 1.5 eV": 0.21}, "shares_at_the_fermi_level_percent": {"Ir 5d": 50, "O 2p": 45, "Cu 3d": 2, "the rest": 3}, "states_at_the_fermi_level_per_eV_per_atom_of_its_element": {"Cu 3d": 0.052, "Ir 5d": 1.0, "O 2p": 0.3}}, "structure": {"cell": {"a": 7.408}, "sites": [["Cu", "6b", 0, 0.5, 0.5], ["Ir", "8c", 0.25, 0.25, 0.25], ["O", "24g", 0, 0.1822, 0.3135]], "relaxed_in": "r²SCAN+U (U = 3 eV on Cu)", "starting_structure": "a calculated one from the Alexandria database"}, "ground_state": {"method": "r²SCAN+U", "program": "our DFT code", "energy_above_hull_meV_per_atom": 62, "magnetic_order": "ferromagnetic", "kind_of_order_is_decided_in_this_method": false}, "notes_on_the_results": {"notes": ["Within 1.5 eV of the Fermi level the density of states, per eV and atom and averaged over about 0.1 eV, is highest (0.82) at −0.20 eV. It stays above half of that from −0.97 to +0.03 eV. Within 1.5 eV of the Fermi level it is lowest (0.042) at +1.40 eV.", "The remaining notes are on the crystal's structure and ground state.", "The magnetic order is undecided, since the lowest states are too close to rank with confidence.", "The electrons with a U may settle in several states, and this is the lowest that a search found in this cell.", "The crystal comes out as a metal with its U, which suits insulators: a U favours moments, and an order of charges or orbitals that would open a gap can be missed."]}, "run_times": {"this_property": ["Our DFT code, r²SCAN+U single point with density of states (19 atoms, 7×7×7 k-mesh, 13×13×13 k-mesh for the density of states, spin-polarised): 57 s on 16 vCPUs (AMD EPYC)."]}}